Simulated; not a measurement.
{"formula": "C12H22CoN4O6", "space_group": "P-1", "property": "band gap and magnetic moments under pressure", "method": {"name": "r²SCAN+rVV10, from cells of slightly less and more volume with the shape and atoms relaxed, at 0 K", "program": "dft", "known_error": "In our tests of r²SCAN on nine mostly stiff crystals without moments, the gap's dE/d ln V was on average 1.0 eV from the measured one and its dE/dP 7 meV per GPa, though a soft crystal's error per GPa can be many times that, and those tests say nothing of a magnet's slopes."}, "notes": ["Its molecules, chains or layers are only weakly bound to one another, so the modulus, and any slope per GPa, is rough.", "The remaining notes are on the crystal's structure and ground state.", "Without a U, the gap in r²SCAN+rVV10 of a compound with moments on an open d shell can be several times too narrow.", "r²SCAN+rVV10 can choose the wrong magnetic order, or give one to a crystal that really has none."], "caution": "Some of these results are doubtful; see the notes after them.", "values": {"gap_slope_with_pressure_meV_per_GPa": -25.6, "gap_slope_with_log_volume_eV": 0.44, "least_direct_gap_slope_with_log_volume_eV": 0.34, "log_moment_slope_with_log_volume": -0.01, "hydrostatic_bulk_modulus_GPa": 17.3}, "structure": {"cell": {"a": 5.516, "b": 8.53, "c": 8.716, "alpha": 76.05, "beta": 76.81, "gamma": 72.55}, "sites": [["N", "2i", 0.2407, 0.793, 0.902], ["N", "2i", 0.4445, 0.3867, 0.2203], ["H", "2i", 0.035, 0.3511, 0.0376], ["H", "2i", 0.0874, 0.5649, 0.2339], ["H", "2i", 0.0944, 0.3648, 0.3617], ["H", "2i", 0.203, 0.8124, 0.5788], ["H", "2i", 0.2159, 0.1559, 0.7624], ["H", "2i", 0.2308, 0.5063, 0.4087], ["H", "2i", 0.3964, 0.9348, 0.4397], ["H", "2i", 0.3649, 0.419, 0.8126], ["H", "2i", 0.4496, 0.1086, 0.859], ["H", "2i", 0.3928, 0.1539, 0.2005], ["H", "2i", 0.4619, 0.7212, 0.4374], ["Co", "1a", 0, 0, 0], ["C", "2i", 0.1277, 0.868, 0.3375], ["C", "2i", 0.1578, 0.6552, 0.9062], ["C", "2i", 0.1982, 0.4604, 0.3107], ["C", "2i", 0.306, 0.8332, 0.4565], ["C", "2i", 0.3522, 0.5421, 0.8314], ["C", "2i", 0.4816, 0.7639, 0.8244], ["O", "2i", 0.0862, 0.1648, 0.6145], ["O", "2i", 0.2108, 0.9256, 0.1912], ["O", "2i", 0.2605, 0.1476, 0.8703]], "relaxed_in": "r²SCAN+rVV10", "starting_structure": "a measured one from the Crystallography Open Database"}, "ground_state": {"method": "r²SCAN+rVV10", "program": "dft", "energy_above_hull_meV_per_atom": 132, "band_gap_eV": 1.77, "magnetic_order": "ferromagnetic", "kind_of_order_is_decided_in_this_method": false}, "notes_on_the_results": {"notes": ["With 2% less and more volume (steps of 0.02 in ln V), and the shape and atoms relaxed, in the same magnetic order, the pressure changes by +0.38 and −0.32 GPa, which is a bulk modulus of 17.3 GPa. Each 1% of volume changes a by 0.20%, b by 0.35% and c by 0.46%, and the angles too.", "The r²SCAN+rVV10 gap changes by −9 meV when squeezed and by +8 meV when stretched, so dE/d ln V is 0.44 eV and dE/dP is −25.6 meV per GPa.", "The least direct gap changes by −7 meV when squeezed and by +6 meV when stretched, so its dE/d ln V is 0.34 eV and its dE/dP is −19.5 meV per GPa.", "The integral of the spin density's size, which is 0.07 μB per atom, changes by +0.03% when squeezed and by −0.02% when stretched, so d ln m/d ln V is −0.01. The net moment doesn't change.", "A slope of under 1 eV in the volume is within the method's error, so even its sign is unsure.", "The remaining notes are on the crystal's structure and ground state.", "Its volume ends 6% smaller than in the measured structure from which it began. The calculation leaves out thermal and zero-point expansion.", "The magnetic order is undecided, since the lowest states are too close to rank with confidence."]}, "run_times": {"this_property": ["r²SCAN+rVV10 relaxation in a fixed cell, 11 runs (45 atoms, 112 k-points, spin-polarised): from 88 s (4 steps) to 4.3 min (9 steps) on 16 vCPUs (Intel Xeon), summing to 35 min.", "r²SCAN+rVV10 single point with band energies, 3 runs (45 atoms, 112 k-points, spin-polarised): from 64 s (bands at 69 k-points) to 74 s (bands at 68 k-points) on 16 vCPUs (Intel Xeon), summing to 3.5 min.", "Together these used 10 vCPU-hours."]}}